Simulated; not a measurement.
{"formula": "LiAgPb2Br6", "space_group": "R3", "property": "band gap", "method": {"name": "HSE06, without phonons or spin–orbit coupling, but for the values that name the coupling", "program": "dft", "known_error": "In our tests on 56 compounds of Tl, Pb or Bi, HSE06 without spin–orbit coupling missed the measured gap by 0.5 eV on average, and was usually too wide."}, "notes": ["HSE06's band edges were sought on its k-mesh, at points where the ground state's bands lie at or near their edges, and where its own levels pointed to a narrower gap. So a place that symmetry doesn't fix is usually taken from those bands, and is only rough.", "The change that spin–orbit coupling makes to the gap is from HSE06 made self-consistent with it.", "If this is a halide perovskite, its gap with the coupling is far too narrow: in our tests by 0.5 eV with germanium, and in static cubic cells by 1.1 to 2.1 with tin and 1.5 with lead.", "Coordinates of k are in the reciprocal axes of the conventional cell."], "structure": {"cell": {"a": 7.341, "c": 19.307}, "sites": [["Li", "3a", 0, 0, 0], ["Ag", "3a", 0, 0, 0.4992], ["Pb", "3a", 0, 0, 0.1979], ["Pb", "3a", 0, 0, 0.6947], ["Br", "9b", -0.0015, 0.616, 0.2602], ["Br", "9b", 0.0176, 0.3892, 0.7578]], "relaxed_in": "r²SCAN+rVV10", "starting_structure": "a calculated one from the Alexandria database"}, "values": {"band_gap_eV": 4.02, "gap_type": "indirect", "valence_top_at": "near k = (0.11, 0, 0.01)", "conduction_bottom_at": "near k = (0.37, −0.28, 0.36)", "least_direct_gap_eV": 4.09, "least_direct_gap_at": "near k = (0.36, −0.31, 0.46)", "band_gap_with_spin_orbit_eV": 3.06, "gap_type_with_spin_orbit": "direct, or nearly so", "least_direct_gap_with_spin_orbit_eV": 3.06}, "ground_state": {"method": "r²SCAN+rVV10", "program": "dft", "energy_above_hull_meV_per_atom": 35, "band_gap_eV": 3.35, "band_gap_with_spin_orbit_eV": 2.46, "magnetic_order": "none"}, "notes_on_the_results": {"notes": ["At their nearest, the two edges' k-points lie 0.26 Å⁻¹ apart."]}, "run_times": {"this_property": ["HSE06 single point with band energies, 2 runs (10 atoms, 16 k-points): 20 s (bands at 6 k-points) and 24 s (bands at 4 k-points) on 16 vCPUs (Intel Xeon).", "HSE06 single point with band energies, 2 runs (10 atoms, 16 k-points): 14 s (bands at 5 k-points) and 22 s (bands at 3 k-points) on 16 vCPUs (Intel Xeon).", "HSE06+SOC single point with band energies (10 atoms, 16 k-points, bands at 5 k-points): 3.2 min on 16 vCPUs (Intel Xeon).", "Together these used 73 vCPU-minutes."]}}